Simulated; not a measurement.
{"formula": "Sr3Ru2O7", "space_group": "I4/mmm", "property": "vacancy", "of": {"defect": "O vacancy", "site": ["O", "8g", 0, 0.5, 0.0963], "charge": 0}, "method": {"name": "r²SCAN supercell, relaxed in a fixed cell", "program": "dft", "known_error": "In 25 pure metals the vacancy's energy was 0.3 eV from the measured one on average and up to 1.1 eV off, and O's in twelve oxides 0.8 eV and up to 1.9; no alloy or metallic compound was checked, and of magnetic compounds only two oxides, whose O vacancies were 0.3 and 0.9 eV too high."}, "notes": ["It is in a ferromagnetic supercell of 108 atoms that repeats every 11.8 Å.", "In the compound the chemical potential of O is at most its element's, and wherever it is lower, the vacancy costs less by as much.", "An element's sites are numbered in the order in which the structure lists them.", "The remaining notes are on the crystal's structure and ground state.", "A real form can lie above another if it is made at high pressure or temperature. DFT can also misrank two forms, as r²SCAN puts rutile above anatase, and hcp Co above bcc.", "Without a U, r²SCAN can turn an insulating oxide or halide with moments into a metal.", "r²SCAN can give a metal moments that are too large, or that the real one lacks, and can choose the wrong order."], "caution": "The crystal's structure or ground state is in some doubt; see the notes after the results.", "structure": {"cell": {"a": 3.942, "c": 20.278}, "sites": [["Sr", "2a", 0, 0, 0], ["Sr", "4e", 0, 0, 0.1837], ["Ru", "4e", 0, 0, 0.4024], ["O", "2b", 0, 0, 0.5], ["O", "4e", 0, 0, 0.3043], ["O", "8g", 0, 0.5, 0.0963]], "relaxed_in": "r²SCAN", "starting_structure": "a calculated one from the Materials Project"}, "values": {"formation_energy_with_its_atom_put_in_its_element_eV": 3.53, "the_same_with_no_atom_moved_eV": 4.25, "element_as": "O₂ molecules", "change_of_net_moment_muB": 0.2}, "ground_state": {"method": "r²SCAN", "program": "dft", "energy_above_hull_meV_per_atom": 6, "magnetic_order": "ferromagnetic", "kind_of_order_is_decided_in_this_method": false}, "notes_on_the_results": {"notes": ["Of the sites that DFT relaxed, the cheapest is O3.", "Relaxing moves the nearest atoms: 2 Ru by 0.28 Å inwards on average. The distances that shorten by 0.4 Å or more, to under 3.6 Å, are 1 Ru–Ru from 3.94 to 3.38 Å, 2 O–O from 3.94 to 3.36 Å and 2 O–O from 3.94 to 3.49 Å.", "A learned potential (PET-OMat) finds the crystal itself ready to distort, which may be its own error, so DFT started from the undistorted crystal. Other minima weren't looked for, and one may be lower. Also relaxed: O1, 0.16 eV higher (its largest move is O's 0.36 Å and its shortest new contact is O–O at 3.24 Å); O2, 0.78 eV higher (its largest move is Ru's 0.27 Å). Part of that comparison is only on the relaxation's coarser k-points.", "The remaining notes are on the crystal's structure and ground state.", "The crystal lies 6 meV per atom above another structure of this formula, one from the Materials Project in space group Ccce.", "The magnetic order is undecided, since the lowest states are too close to rank with confidence.", "The ground state leaves out spin–orbit coupling, which is strong on Ru, and can change or remove the moments, and with them the order and any gap."]}, "run_times": {"this_property": ["The learned potential PET-OMat, relaxations of a supercell with a vacancy (107 atoms, 3 defect positions): 1.8 min on 16 vCPUs (Intel Xeon).", "r²SCAN relaxation in a fixed cell, 4 runs (16 k-points, spin-polarised): from 2.0 min (107 atoms, 9 steps) to 4.5 min (107 atoms, 8 steps) on 16 vCPUs (AMD EPYC), summing to 12 min.", "r²SCAN single point (12 atoms, 1,125 k-points, spin-polarised): 11 s on 16 vCPUs (AMD EPYC).", "r²SCAN single point (12 atoms, 144 k-points, spin-polarised): 12 s on 4 vCPUs (Intel Xeon 6975P-C).", "r²SCAN single point, 4 runs (spin-polarised): from 6 s (107 atoms, 16 k-points) to 17 s (107 atoms, 5×5×5 k-mesh) on one H100 GPU, summing to 46 s.", "Together these used 3.8 vCPU-hours and 46 s of an H100.", "Its runs, timed or not, include those on the perfect crystal, but not any shared ones behind its element's energy."]}}